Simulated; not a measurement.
{"series": "Ions by the loss of X from TiClX2, in the gas", "what_changes": "the ligand X", "about": "These values are gathered from the members' own records, and the series may have further members that aren't given here. A pair of members is compared in the methods that have both. The methods disagree on it if two put it in opposite orders, each by more than any stated margin, and it's otherwise too close to tell if one is within that margin. Signs are counted likewise. A percentage is null where the mean size is within the margin. Agreement between methods doesn't show that they're right.", "quantities": [{"quantity": "the threshold at 0 K of dissociative attachment, with the electron on what is lost, in eV", "methods_and_checks": ["A threshold is the least energy that an electron has to bring for the parts at rest, with no barrier or resonance calculated, and a negative one means that the step gives out energy. Single points in PySCF, in a triple-zeta basis with diffuse functions (quadruple zeta for CCSD(T)), on ωB97X-D3(BJ) structures, with a shared spin–orbit shift and, unless the value is vertical, zero-point energy. A member may never have been made. Each ion has the lowest form that any start reached. Other isomers weren't searched for, and may lie lower. Thresholds of attachment aren't checked against measurements."], "members": [{"member": "e⁻ + TiCp2Cl → TiCpCl + Cp⁻ (X = Cp)", "ωB97M-V": 1.78, "PBE0-D3(BJ)": 1.84, "r²SCAN-D4": 1.92, "B2GP-PLYP-D3(BJ)": 1.98}, {"member": "e⁻ + TiH2Cl → TiHCl + H⁻ (X = H)", "ωB97M-V": 1.73, "PBE0-D3(BJ)": 1.82, "r²SCAN-D4": 1.86, "B2GP-PLYP-D3(BJ)": 1.93, "CCSD(T)": 1.9}, {"member": "e⁻ + TiF2Cl → TiFCl + F⁻ (X = F)", "ωB97M-V": 2.84, "PBE0-D3(BJ)": 2.9, "r²SCAN-D4": 3.1, "B2GP-PLYP-D3(BJ)": 2.86, "CCSD(T)": 3.04}, {"member": "e⁻ + TiClBr2 → TiClBr + Br⁻ (X = Br)", "ωB97M-V": 0.36, "PBE0-D3(BJ)": 0.52, "r²SCAN-D4": 0.71, "B2GP-PLYP-D3(BJ)": 0.59, "CCSD(T)": 0.59}, {"member": "e⁻ + TiCl(NH2)2 → TiCl(NH2) + NH2⁻ (X = NH2, amido)", "ωB97M-V": 3.3, "PBE0-D3(BJ)": 3.4, "r²SCAN-D4": 3.47, "B2GP-PLYP-D3(BJ)": 3.38, "CCSD(T)": 3.46}, {"member": "e⁻ + TiCl(NMe2)2 → TiCl(NMe2) + NMe2⁻ (X = NMe2, dimethylamido)", "ωB97M-V": 2.99, "PBE0-D3(BJ)": 3.02, "r²SCAN-D4": 3.04, "B2GP-PLYP-D3(BJ)": 3.16}, {"member": "e⁻ + TiCl(OH)2 → TiCl(OH) + OH⁻ (X = OH, hydroxo)", "ωB97M-V": 3.28, "PBE0-D3(BJ)": 3.34, "r²SCAN-D4": 3.47, "B2GP-PLYP-D3(BJ)": 3.29, "CCSD(T)": 3.42}, {"member": "e⁻ + TiCl(OMe)2 → TiCl(OMe) + OCH3⁻ (X = OMe, methoxo)", "ωB97M-V": 3.04, "PBE0-D3(BJ)": 3.05, "r²SCAN-D4": 3.17, "B2GP-PLYP-D3(BJ)": 3.15, "CCSD(T)": 3.28}], "agreement": {"margin": 0.05, "all methods": {"on_each_member's_sign": {"agree": 8, "disagree": 0}, "on_each_pair's_order": {"agree": 24, "disagree": 1, "too_close_to_tell": 3}}, "PBE0-D3(BJ) against ωB97M-V": {"on_each_member's_sign": {"agree": 8, "disagree": 0}, "on_each_pair's_order": {"agree": 25, "disagree": 0, "too_close_to_tell": 3}, "mean_difference": 0.0712, "mean_absolute_difference_as_percent_of_the_mean_size": 3.0, "mean_absolute_difference_in_changes_between_members_as_percent_of_their_mean_size": 4.6}, "r²SCAN-D4 against ωB97M-V": {"on_each_member's_sign": {"agree": 8, "disagree": 0}, "on_each_pair's_order": {"agree": 24, "disagree": 1, "too_close_to_tell": 3}, "mean_difference": 0.178, "mean_absolute_difference_as_percent_of_the_mean_size": 7.3, "mean_absolute_difference_in_changes_between_members_as_percent_of_their_mean_size": 9.2}, "B2GP-PLYP-D3(BJ) against ωB97M-V": {"on_each_member's_sign": {"agree": 8, "disagree": 0}, "on_each_pair's_order": {"agree": 25, "disagree": 0, "too_close_to_tell": 3}, "mean_difference": 0.128, "mean_absolute_difference_as_percent_of_the_mean_size": 5.3, "mean_absolute_difference_in_changes_between_members_as_percent_of_their_mean_size": 8.9}, "CCSD(T) against ωB97M-V": {"on_each_member's_sign": {"agree": 6, "disagree": 0}, "on_each_pair's_order": {"agree": 14, "disagree": 0, "too_close_to_tell": 1}, "mean_difference": 0.19, "mean_absolute_difference_as_percent_of_the_mean_size": 7.8, "mean_absolute_difference_in_changes_between_members_as_percent_of_their_mean_size": 3.8}}}, {"quantity": "the threshold at 0 K of dissociative ionisation, in eV", "methods_and_checks": ["A threshold is the least energy that an electron has to bring for the parts at rest, with no barrier or resonance calculated, and a negative one means that the step gives out energy. Single points in PySCF, in a triple-zeta basis with diffuse functions (quadruple zeta for CCSD(T)), on ωB97X-D3(BJ) structures, with a shared spin–orbit shift and, unless the value is vertical, zero-point energy. A member may never have been made. Each ion has the lowest form that any start reached. Other isomers weren't searched for, and may lie lower. The check that follows covers only the members that are marked as within it. On 16 measured thresholds of dissociative ionisation (of halomethanes, three hydrides and three carbonyls), ωB97M-V is off by a mean of 0.25 eV (2.1%), which passes the limit of 3% that was set beforehand, as do its trends."], "members": [{"member": "e⁻ + TiCp2Cl → TiCpCl⁺ + Cp + 2 e⁻ (X = Cp)", "ωB97M-V": 10.36, "PBE0-D3(BJ)": 10.31, "r²SCAN-D4": 10.34, "B2GP-PLYP-D3(BJ)": 10.54}, {"member": "e⁻ + TiH2Cl → TiHCl⁺ + H + 2 e⁻ (X = H)", "ωB97M-V": 10.31, "PBE0-D3(BJ)": 10.19, "r²SCAN-D4": 10.27, "B2GP-PLYP-D3(BJ)": 10.26, "CCSD(T)": 10.4}, {"member": "e⁻ + TiF2Cl → TiFCl⁺ + F + 2 e⁻ (X = F)", "note": "In PBE0-D3(BJ) and r²SCAN-D4, TiFCl⁺ slid away from the electronic state that it started in.", "ωB97M-V": 14.15, "PBE0-D3(BJ)": 14.07, "r²SCAN-D4": 14.27, "B2GP-PLYP-D3(BJ)": 14.2, "CCSD(T)": 14.36}, {"member": "e⁻ + TiClBr2 → TiClBr⁺ + Br + 2 e⁻ (X = Br)", "ωB97M-V": 11.71, "PBE0-D3(BJ)": 11.8, "r²SCAN-D4": 11.9, "B2GP-PLYP-D3(BJ)": 11.85, "CCSD(T)": 11.89}, {"member": "e⁻ + TiCl(NH2)2 → TiCl(NH2)⁺ + NH2 + 2 e⁻ (X = NH2, amido)", "ωB97M-V": 11.15, "PBE0-D3(BJ)": 11.09, "r²SCAN-D4": 11.11, "B2GP-PLYP-D3(BJ)": 11.18, "CCSD(T)": 11.36}, {"member": "e⁻ + TiCl(NMe2)2 → TiCl(NMe2)⁺ + NMe2 + 2 e⁻ (X = NMe2, dimethylamido)", "ωB97M-V": 10.15, "PBE0-D3(BJ)": 10.09, "r²SCAN-D4": 10.1, "B2GP-PLYP-D3(BJ)": 10.23}, {"member": "e⁻ + TiCl(OH)2 → TiCl(OH)⁺ + OH + 2 e⁻ (X = OH, hydroxo)", "ωB97M-V": 12.4, "PBE0-D3(BJ)": 12.32, "r²SCAN-D4": 12.43, "B2GP-PLYP-D3(BJ)": 12.46, "CCSD(T)": 12.66}, {"member": "e⁻ + TiCl(OMe)2 → TiCl(OMe)⁺ + OCH3 + 2 e⁻ (X = OMe, methoxo)", "note": "ωB97M-V is 0.35 eV from CCSD(T) for this value, so the main value is unsure.", "ωB97M-V": 11.65, "PBE0-D3(BJ)": 11.56, "r²SCAN-D4": 11.62, "B2GP-PLYP-D3(BJ)": 11.76, "CCSD(T)": 12.0}], "agreement": {"margin": 0.05, "all methods": {"on_each_member's_sign": {"agree": 8, "disagree": 0}, "on_each_pair's_order": {"agree": 25, "disagree": 1, "too_close_to_tell": 2}}, "PBE0-D3(BJ) against ωB97M-V": {"on_each_member's_sign": {"agree": 8, "disagree": 0}, "on_each_pair's_order": {"agree": 27, "disagree": 0, "too_close_to_tell": 1}, "mean_difference": -0.0563, "mean_absolute_difference_as_percent_of_the_mean_size": 0.7, "mean_absolute_difference_in_changes_between_members_as_percent_of_their_mean_size": 4.1}, "r²SCAN-D4 against ωB97M-V": {"on_each_member's_sign": {"agree": 8, "disagree": 0}, "on_each_pair's_order": {"agree": 27, "disagree": 0, "too_close_to_tell": 1}, "mean_difference": 0.02, "mean_absolute_difference_as_percent_of_the_mean_size": 0.6, "mean_absolute_difference_in_changes_between_members_as_percent_of_their_mean_size": 6.3}, "B2GP-PLYP-D3(BJ) against ωB97M-V": {"on_each_member's_sign": {"agree": 8, "disagree": 0}, "on_each_pair's_order": {"agree": 26, "disagree": 0, "too_close_to_tell": 2}, "mean_difference": 0.075, "mean_absolute_difference_as_percent_of_the_mean_size": 0.8, "mean_absolute_difference_in_changes_between_members_as_percent_of_their_mean_size": 5.5}, "CCSD(T) against ωB97M-V": {"on_each_member's_sign": {"agree": 6, "disagree": 0}, "on_each_pair's_order": {"agree": 14, "disagree": 1}, "mean_difference": 0.217, "mean_absolute_difference_as_percent_of_the_mean_size": 1.8, "mean_absolute_difference_in_changes_between_members_as_percent_of_their_mean_size": 6.7}}}, {"quantity": "the threshold at 0 K of dissociative attachment, with the electron on what remains, in eV", "methods_and_checks": ["A threshold is the least energy that an electron has to bring for the parts at rest, with no barrier or resonance calculated, and a negative one means that the step gives out energy. Single points in PySCF, in a triple-zeta basis with diffuse functions (quadruple zeta for CCSD(T)), on ωB97X-D3(BJ) structures, with a shared spin–orbit shift and, unless the value is vertical, zero-point energy. A member may never have been made. Each ion has the lowest form that any start reached. Other isomers weren't searched for, and may lie lower. Thresholds of attachment aren't checked against measurements."], "members": [{"member": "e⁻ + TiCp2Cl → TiCpCl⁻ + Cp (X = Cp)", "note": "The doublet of TiCpCl⁻ lies too close to its quartet to be sure of its spin.", "ωB97M-V": 3.09, "PBE0-D3(BJ)": 2.94, "r²SCAN-D4": 2.88, "B2GP-PLYP-D3(BJ)": 3.29}, {"member": "e⁻ + TiH2Cl → TiHCl⁻ + H (X = H)", "note": "The methods disagree on the spin of TiHCl⁻: the doublet is lower in ωB97M-V, by up to 0.10 eV. The relaxed TiHCl⁻ is taken as the quartet in every method.", "ωB97M-V": 1.58, "PBE0-D3(BJ)": 1.39, "r²SCAN-D4": 1.46, "B2GP-PLYP-D3(BJ)": 1.61}, {"member": "e⁻ + TiF2Cl → TiFCl⁻ + F (X = F)", "note": "The methods disagree on the spin of TiFCl⁻: the quartet is lower in PBE0-D3(BJ) and r²SCAN-D4, by up to 0.04 eV. The relaxed TiFCl⁻ is taken as the doublet in every method. In the reference determinant of B2GP-PLYP-D3(BJ), TiFCl⁻ is a mixture of spins (⟨S²⟩ is 0.93, against 0.75 for a pure doublet), which makes B2GP-PLYP-D3(BJ) less sure.", "ωB97M-V": 4.94, "PBE0-D3(BJ)": 5.11, "r²SCAN-D4": 5.38, "B2GP-PLYP-D3(BJ)": 5.14, "CCSD(T)": 5.15}, {"member": "e⁻ + TiClBr2 → TiClBr⁻ + Br (X = Br)", "note": "The methods disagree on the spin of TiClBr⁻: in CCSD(T) the doublet, at the neutral's structure, is 0.15 eV below the relaxed quartet that is given, in electronic energy. The methods disagree on the spin of TiClBr⁻: the doublet is lower in ωB97M-V, by up to 0.13 eV. The relaxed TiClBr⁻ is taken as the quartet in every method. ωB97M-V is 0.35 eV from CCSD(T) for this value, so the main value is unsure.", "ωB97M-V": 2.27, "PBE0-D3(BJ)": 2.37, "r²SCAN-D4": 2.58, "B2GP-PLYP-D3(BJ)": 2.55, "CCSD(T)": 2.62}, {"member": "e⁻ + TiCl(NH2)2 → TiCl(NH2)⁻ + NH2 (X = NH2, amido)", "note": "In the reference determinant of CCSD(T), TiCl(NH2)⁻ is a mixture of spins (⟨S²⟩ is 1.03, against 0.75 for a pure doublet), which makes CCSD(T) and B2GP-PLYP-D3(BJ) less sure.", "ωB97M-V": 3.09, "PBE0-D3(BJ)": 3.26, "r²SCAN-D4": 3.34, "B2GP-PLYP-D3(BJ)": 3.35, "CCSD(T)": 3.26}, {"member": "e⁻ + TiCl(NMe2)2 → TiCl(NMe2)⁻ + NMe2 (X = NMe2, dimethylamido)", "note": "The methods disagree on the spin of TiCl(NMe2)⁻: the quartet is lower in r²SCAN-D4, by up to 0.03 eV. The relaxed TiCl(NMe2)⁻ is taken as the doublet in every method. In the reference determinant of B2GP-PLYP-D3(BJ), TiCl(NMe2)⁻ is a mixture of spins (⟨S²⟩ is 1.35, against 0.75 for a pure doublet), which makes B2GP-PLYP-D3(BJ) less sure.", "ωB97M-V": 2.67, "PBE0-D3(BJ)": 2.85, "r²SCAN-D4": 2.9, "B2GP-PLYP-D3(BJ)": 3.09}, {"member": "e⁻ + TiCl(OH)2 → TiCl(OH)⁻ + OH (X = OH, hydroxo)", "note": "In the reference determinant of B2GP-PLYP-D3(BJ), TiCl(OH)⁻ is a mixture of spins (⟨S²⟩ is 1.08, against 0.75 for a pure doublet), which makes B2GP-PLYP-D3(BJ) less sure.", "ωB97M-V": 4.07, "PBE0-D3(BJ)": 4.24, "r²SCAN-D4": 4.39, "B2GP-PLYP-D3(BJ)": 4.32, "CCSD(T)": 4.29}, {"member": "e⁻ + TiCl(OMe)2 → TiCl(OMe)⁻ + OCH3 (X = OMe, methoxo)", "note": "ωB97M-V is 0.35 eV from CCSD(T) for this value, so the main value is unsure. In the reference determinant of B2GP-PLYP-D3(BJ), TiCl(OMe)⁻ is a mixture of spins (⟨S²⟩ is 0.99, against 0.75 for a pure doublet), which makes B2GP-PLYP-D3(BJ) less sure.", "ωB97M-V": 3.55, "PBE0-D3(BJ)": 3.73, "r²SCAN-D4": 3.86, "B2GP-PLYP-D3(BJ)": 3.9, "CCSD(T)": 3.9}]}]}